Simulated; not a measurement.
{"material": "ZnO with Ca on 25% of the cation sites, stress-free", "series": ["ZnO with 12 X on cation sites, in a cell of 48 formula units, stress-free: the element X changes", "ZnO with n Ca on cation sites, in a cell of 48 formula units, stress-free: the number n changes"], "method": "Plane-wave PAW DFT in our DFT code, with static nuclei, in a neutral periodic cell of 48 formula units, Zn36Ca12O48. Structures were searched with the learned potential PET-MAD, which also proposed the steps, and relaxed on r²SCAN+rVV10's forces at the k-point (¼, ¼, ¼). Values in r²SCAN, PBEsol and LDA are each relaxed again in that functional, on its own lattice, and HSE06's are single points on the r²SCAN+rVV10 structures. Energies, gaps and charges are taken on four k-points that include Γ, after a search for lower electronic states, which also tries spin in the main method, and in the others if the gap is narrow. A gap is between the last filled and the first empty level there, a defect's included. The smooth cutoff is centred at 570 eV, or 510 eV in HSE06. The cell's size and c/a are free, and it keeps its hexagonal shape. The cations are in one fixed quasi-random arrangement. Coordinations are Hoppe's effective ones, with their weighted bond lengths. The dopants' and vacancies' sites aren't searched again in the reversed state, so it can differ in energy. Uniform reversal is a climbing elastic band on which the columns of atoms along c are held in step. The atoms are otherwise free. A barrier is its top over the starting state. That top wasn't tested for a second unstable direction, so a lower way may lie beside it. The polarisation is half the charge that a reversal moves along c, by Berry phases. Those phases, and the images' and the reversed state's energies, are at (¼, ¼, ¼). The steepest slope is the field along c at which the band's own path would run downhill throughout. Nothing is relaxed in a field, so it only estimates the intrinsic coercive field. Real films switch by nuclei and moving walls, at lower fields. The free path holds no atoms, and its barrier depends on the cell's size. It was searched with PET-MAD, on which its way between the saddles rests. The other methods have only the saddle that is highest in the main one.", "known_errors": ["The checks against measurements give mean differences, for r²SCAN+rVV10 unless another method is named. Our marks were set beforehand. A value's is in brackets, and changes between compositions or stresses have to be within 50% of their size, with 80% going the right way.", "The polarisation, against the remanent one of AlScN, AlBN, AlYN, AlGdN, GaScN and ZnMgO films: 7% off on 15 values (mark 10%); the changes are 37% off; 6 of 6 go the right way. This met our marks.", "The steepest slope of a uniform reversal's energy against its polarisation, in stress-free cells, against alloy films' coercive fields: 4.0 times as large on 9 values (mark 50%). This missed our marks. In clamped AlScN it's 6 times. Films switch by nuclei and moving walls.", "That slope's relative changes, against those of coercive fields: the changes are 39% off; 12 of 14 go the right way. This met our marks.", "Barriers have no measured values. Other dopants weren't checked, nor the effects of vacancies.", "VASP's r²SCAN+rVV10 differs by 1% on 6 barriers (of 228 meV per formula unit on average).", "In undoped crystals, on 24 barriers (of 409 meV per formula unit on average), the differences from the RPA are 3% for r²SCAN+rVV10, 4% for r²SCAN, 8% for PBEsol, 4% for LDA and 2% for HSE06.", "The free path is searched twice, the second time harder, and the lower sound one is kept. ", "Our DFT code warns that the Berry phases' mesh is coarse, but 2×2×4 k-points changed 7 polarisations by 0.2% at most.", "Another quasi-random arrangement of the dopants changed 12 uniform barriers by 4% on average, and 19 meV per formula unit at most."], "starting_state": {"r²SCAN+rVV10": {"a_A": 3.37, "c_A": 5.2, "c_over_a": 1.543, "mean_u": 0.3942, "least_and_most_buckling_of_a_column_A": [0.26, 0.65], "volume_per_cation_site_A3": 25.58, "by_element": {"Zn": {"coordination": 4.0, "bond_A": 1.978, "bader_charge_e": 1.27}, "Ca": {"coordination": 4.1, "bond_A": 2.22, "bader_charge_e": 1.53}, "O": {"coordination": 3.7, "bond_A": 2.011, "bader_charge_e": -1.33}}}, "gap_eV": {"r²SCAN+rVV10": 1.88, "HSE06": 3.15}}, "uniform_reversal": {"by the layered hexagonal structure": {"motion": "Each buckled layer flattens, and buckles the other way.", "barrier_meV_per_formula_unit": {"r²SCAN+rVV10": 71.0, "r²SCAN": 80.7, "PBEsol": 79.3, "LDA": 76.2, "HSE06": 90.8}, "polarisation_uC_per_cm2": {"r²SCAN+rVV10": 69.7, "r²SCAN": 70.2, "PBEsol": 72.1, "LDA": 73.3}, "steepest_slope_as_a_field_there_and_back_MV_per_cm": {"r²SCAN+rVV10": [12.2, 10.7], "r²SCAN": [13.2, 11.7], "PBEsol": [12.9, 11.4], "LDA": [13.0, 11.4]}, "reversed_state's_energy_meV_per_formula_unit": {"r²SCAN+rVV10": 5.2, "r²SCAN": 5.2, "PBEsol": 4.9, "LDA": 5.2}, "r²SCAN+rVV10": {"anions'_mean_travel_against_the_cations_A": 1.096, "effective_charge_of_an_anion_over_that_travel_e": -2.03, "images": {"charge_switched_uC_per_cm2": [0.0, 5.2, 11.6, 19.6, 30.7, 46.5, 67.8, 90.4, 107.1, 118.8, 127.4, 134.1, 139.4], "energy_meV_per_formula_unit": [0.0, 3.5, 13.6, 29.3, 48.2, 64.9, 71.1, 65.1, 49.3, 31.4, 16.9, 8.0, 5.2], "largest_force_left_eV_per_A": 0.02}}, "top": {"r²SCAN+rVV10": {"a_A": 3.533, "c_A": 4.555, "c_over_a": 1.289, "mean_u": 0.4972, "least_and_most_buckling_of_a_column_A": [0.0, 0.03], "volume_per_cation_site_A3": 24.63, "by_element": {"Zn": {"coordination": 4.2, "bond_A": 2.035, "bader_charge_e": 1.29}, "Ca": {"coordination": 4.9, "bond_A": 2.239, "bader_charge_e": 1.52}, "O": {"coordination": 4.2, "bond_A": 2.075, "bader_charge_e": -1.34}}}, "gap_eV": {"r²SCAN+rVV10": 1.84, "HSE06": 3.07}}}}, "lowest_free_path_found": {"search": "PET-MAD relaxed 10 paths, towards 1 reversed state. The one that was kept, by its r²SCAN+rVV10 top, began as the route by the layered hexagonal structure, taken by single columns. It has 13 high summits in PET-MAD, of which r²SCAN+rVV10 refined 1.", "barrier_meV_per_formula_unit": {"r²SCAN+rVV10": 44.9, "r²SCAN": 42.8, "PBEsol": 41.7, "LDA": 45.9, "HSE06": 41.1}, "r²SCAN+rVV10": {"barrier_eV_per_cell": 2.16, "barrier_over_the_lowest_uniform_one": 0.63, "columns_at_the_top": {"under a fifth of the way": 15, "on their way": 2, "over four fifths of the way": 7}}, "top": {"r²SCAN+rVV10": {"a_A": 3.407, "c_A": 5.131, "c_over_a": 1.506, "mean_u": 0.463, "least_and_most_buckling_of_a_column_A": [-0.54, 0.62], "volume_per_cation_site_A3": 25.79, "by_element": {"Zn": {"coordination": 3.9, "bond_A": 1.974, "bader_charge_e": 1.27}, "Ca": {"coordination": 4.3, "bond_A": 2.233, "bader_charge_e": 1.54}, "O": {"coordination": 3.7, "bond_A": 2.011, "bader_charge_e": -1.34}}}, "gap_eV": {"r²SCAN+rVV10": 1.92, "HSE06": 3.17}}}, "changes": {"from": "ZnO, stress-free", "the barrier to uniform reversal by the layered hexagonal structure, in meV per formula unit": {"r²SCAN+rVV10": -36.6, "r²SCAN": -38.1, "PBEsol": -42.4, "LDA": -48.2, "HSE06": -40.4, "methods_agree_on_the_sign": "yes"}, "the barrier on the lowest free path found, in meV per formula unit": {"r²SCAN+rVV10": -22.0, "r²SCAN": -19.1, "PBEsol": -18.1, "LDA": -21.3, "HSE06": -14.6, "methods_agree_on_the_sign": "yes"}, "the polarisation that reverses by the layered hexagonal structure, in μC/cm²": {"r²SCAN+rVV10": -15.7, "r²SCAN": -14.7, "PBEsol": -13.5, "LDA": -15.0, "methods_agree_on_the_sign": "yes"}}, "r²SCAN+rVV10_structure_at_the_top_by_the_layered_hexagonal_structure": {"cell_A": [[10.6, 0.0, 0.0], [0.0, 12.24, 0.0], [0.0, 0.0, 9.111]], "fractional_positions": {"Zn": "0.9957 0.0087 0.9739; 0.1546 0.2545 0.9769; 0.9989 0.1642 0.2274; 0.1632 0.4125 0.2188; 0.9950 0.0030 0.4748; 0.1528 0.2511 0.4706; 0.9910 0.1686 0.7215; 0.1545 0.4164 0.7265; 0.9988 0.4973 0.9697; 0.9976 0.6678 0.2309; 0.1564 0.9213 0.2263; 0.9961 0.5009 0.4773; 0.1541 0.7538 0.4750; 0.9886 0.6642 0.7173; 0.1549 0.9198 0.7227; 0.3275 0.1746 0.2269; 0.5043 0.4121 0.2282; 0.5085 0.2470 0.4744; 0.3324 0.4949 0.9732; 0.5032 0.7436 0.9704; 0.5045 0.9207 0.2283; 0.5059 0.7513 0.4771; 0.5081 0.9125 0.7207; 0.8377 0.2502 0.9725; 0.6713 0.1596 0.2321; 0.6743 0.9974 0.4767; 0.8323 0.2466 0.4767; 0.6752 0.1617 0.7205; 0.8403 0.4150 0.7232; 0.6751 0.5052 0.9731; 0.8336 0.7494 0.9700; 0.8425 0.9185 0.2314; 0.6773 0.5009 0.4746; 0.8360 0.7529 0.4769; 0.6768 0.6712 0.7213; 0.8411 0.9165 0.7171", "Ca": "0.1460 0.7509 0.9733; 0.3317 0.9992 0.9776; 0.5076 0.2547 0.9829; 0.3336 0.9980 0.4724; 0.3222 0.1729 0.7215; 0.5153 0.4201 0.7224; 0.3288 0.6661 0.2237; 0.3271 0.4880 0.4704; 0.3289 0.6715 0.7218; 0.6792 0.9916 0.9732; 0.8415 0.4108 0.2243; 0.6713 0.6717 0.2247", "O": "0.9980 0.0050 0.2259; 0.1582 0.2488 0.2222; 0.9967 0.1643 0.4747; 0.1436 0.4087 0.4662; 0.9972 0.0067 0.7200; 0.1414 0.2589 0.7239; 0.9961 0.1692 0.9719; 0.1624 0.4182 0.9768; 0.0162 0.5109 0.2213; 0.1501 0.7601 0.2273; 0.9960 0.6627 0.4778; 0.1486 0.9141 0.4692; 0.9988 0.5024 0.7225; 0.1432 0.7586 0.7178; 0.9753 0.6529 0.9680; 0.1487 0.9268 0.9758; 0.3349 0.0030 0.2243; 0.5037 0.2441 0.2327; 0.3280 0.1860 0.4669; 0.5206 0.4115 0.4704; 0.3305 0.9858 0.7207; 0.5154 0.2395 0.7192; 0.3178 0.1808 0.9794; 0.5062 0.4344 0.9744; 0.3342 0.4795 0.2181; 0.4981 0.7651 0.2294; 0.3289 0.6770 0.4736; 0.5174 0.9123 0.4797; 0.3190 0.4877 0.7248; 0.5167 0.7511 0.7150; 0.3398 0.6612 0.9725; 0.5030 0.9000 0.9656; 0.6717 0.9954 0.2295; 0.8342 0.2330 0.2329; 0.6693 0.1612 0.4716; 0.8356 0.4144 0.4781; 0.6744 0.9984 0.7185; 0.8308 0.2515 0.7136; 0.6855 0.1689 0.9768; 0.8363 0.4123 0.9673; 0.6597 0.4933 0.2182; 0.8499 0.7604 0.2325; 0.6709 0.6641 0.4762; 0.8366 0.9169 0.4756; 0.6925 0.5119 0.7268; 0.8350 0.7556 0.7122; 0.6706 0.6696 0.9684; 0.8564 0.9047 0.9701"}}, "run_times": ["one route's r²SCAN+rVV10 relaxations and elastic bands in our DFT code, with starts and steps from PET-MAD (96 atoms): 1,130 s on 8 vCPUs (Intel Xeon).", "a search for paths with PET-MAD, and its r²SCAN+rVV10 saddles in our DFT code, 2 runs (96 atoms): 3,307 to 4,240 s each on 16 vCPUs (AMD EPYC, Intel Xeon).", "r²SCAN+rVV10 single points in our DFT code, with a search for lower electronic states and Bader charges (96 atoms): 873 s on 8 vCPUs (Intel Xeon).", "the phases, bands and saddle relaxed again in r²SCAN, in our DFT code, with steps from PET-MAD (96 atoms): 872 s on 8 vCPUs (Intel Xeon).", "r²SCAN single points in our DFT code, with a search for lower electronic states (96 atoms): 357 s on 8 vCPUs (Intel Xeon).", "the phases, bands and saddle relaxed again in PBEsol, in our DFT code, with steps from PET-MAD (96 atoms): 747 s on 8 vCPUs (Intel Xeon).", "PBEsol single points in our DFT code, with a search for lower electronic states (96 atoms): 195 s on 8 vCPUs (Intel Xeon).", "the phases, bands and saddle relaxed again in LDA, in our DFT code, with steps from PET-MAD (96 atoms): 1,547 s on 8 vCPUs (Intel Xeon).", "LDA single points in our DFT code, with a search for lower electronic states (96 atoms): 178 s on 8 vCPUs (Intel Xeon).", "HSE06 single points in our DFT code, with a search for lower electronic states (96 atoms): 1,004 s on 16 vCPUs (AMD EPYC).", "r²SCAN+rVV10 single points in our DFT code, with a search for lower electronic states and Berry phases (96 atoms): 247 s on 8 vCPUs (Intel Xeon).", "r²SCAN single points in our DFT code, with a search for lower electronic states and Berry phases (96 atoms): 615 s on 8 vCPUs (Intel Xeon).", "PBEsol single points in our DFT code, with a search for lower electronic states and Berry phases (96 atoms): 372 s on 8 vCPUs (Intel Xeon).", "LDA single points in our DFT code, with a search for lower electronic states and Berry phases (96 atoms): 537 s on 8 vCPUs (Intel Xeon)."]}